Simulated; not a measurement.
{"formula": "SrCu2In5", "space_group": "Immm", "property": "Bader charges", "method": {"name": "r²SCAN, with Bader's analysis of the density", "program": "our DFT code", "known_error": "In our tests on over 100 crystals, our DFT code's and VASP's mean charges of an element differed by 0.01 e in the median, and by about 0.3 e at most, in perchlorates, where our DFT code's match a calculation with all the electrons."}, "notes": ["A Bader charge is not an oxidation state: in a salt it's usually smaller, and in an alloy it also counts how the atoms share the space.", "Our own script averages the atoms' charges, and gives any maximum of the density on a bond between two like atoms of a non-metal or metalloid to those atoms.", "Electrons between the atoms, as in an electride, count as an atom's unless the density has a maximum there."], "structure": {"cell": {"a": 4.386, "b": 7.787, "c": 10.737}, "sites": [["Sr", "2a", 0, 0, 0], ["Cu", "4j", 0.5, 0, 0.2567], ["In", "2d", 0.5, 0, 0.5], ["In", "8l", 0, 0.196, 0.347]], "relaxed_in": "r²SCAN", "starting_structure": "a calculated one from the Alexandria database"}, "values": {"mean_charges_e": {"Sr": 1.4, "Cu": -0.5, "In": -0.08}, "mean_basin_volumes_Å3": {"Sr": 21.4, "Cu": 18.4, "In": 25.0}}, "ground_state": {"method": "r²SCAN", "program": "our DFT code", "energy_above_hull_meV_per_atom": 22, "magnetic_order": "none"}, "notes_on_the_results": {"notes": ["The remaining notes are on the crystal's structure and ground state.", "The crystal's relaxation began in space group C2/m with 8 atoms in the primitive cell, and ended within 0.03 Å of the higher symmetry of space group Immm."]}, "run_times": {"this_property": ["Our DFT code, r²SCAN single point with Bader charges (8 atoms, 539 k-points): 15 s on 16 vCPUs (AMD EPYC)."]}}